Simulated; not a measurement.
{"formula": "BaLa2NiO5", "space_group": "Immm", "property": "quasiparticle band gap", "method": {"name": "G₀W₀ from r²SCAN, without phonons or spin–orbit coupling, but for the values that name the coupling", "program": "VASP 6.6.1", "known_error": "In our tests on 16 magnetic insulators of 3d metals, G₀W₀ from r²SCAN missed the measured gap, mostly an optical one, by 0.35 eV on average and by 1.1 at worst, and was usually too narrow."}, "notes": ["The d orbitals of Ni are filled as in the ground state, but neither r²SCAN nor G₀W₀ has a U.", "Whether the gap is direct is judged in the zone of the magnetic cell, which is twice as large as the crystal's primitive cell and folds its bands.", "In our tests from r²SCAN on three crystals with straight Ni–O–Ni or Ni–F–Ni links, finding the basis's effect with parallel spins left the gap 0.2 to 0.35 eV too narrow.", "Excitations within a partly filled d shell can absorb light far below this gap.", "VASP gives the quasiparticle levels, in the ground state's magnetic order, and our own scripts extrapolate them in k-points and basis and interpolate them between k-points.", "The remaining notes are on the crystal's structure and ground state.", "r²SCAN+U can choose the wrong magnetic order, or give one to a crystal that really has none."], "values": {"band_gap_eV": 3.04, "gap_type": "indirect, but nearly direct", "least_direct_gap_eV": 3.13, "numerical_error_eV": 0.21, "band_gap_with_spin_orbit_eV": 3.02, "band_gap_in_r²SCAN_eV": 2.08, "quasiparticle_weight_at_valence_top": 0.69, "quasiparticle_weight_at_conduction_bottom": 0.82}, "structure": {"cell": {"a": 3.888, "b": 6.038, "c": 11.851}, "sites": [["Ba", "2a", 0, 0, 0], ["La", "4j", 0.5, 0, 0.2979], ["Ni", "2c", 0.5, 0.5, 0], ["O", "2d", 0.5, 0, 0.5], ["O", "8l", 0, 0.2422, 0.3584]], "relaxed_in": "r²SCAN+U (U = 2.4 eV on Ni)", "starting_structure": "a calculated one from the Open Quantum Materials Database"}, "ground_state": {"method": "r²SCAN+U", "program": "our DFT code", "energy_above_hull_meV_per_atom": 0, "band_gap_eV": 2.59, "magnetic_order": "antiferromagnetic"}, "notes_on_the_results": {"notes": ["By their charge within the atoms' spheres, the states at the top are 65% Ni d and 24% O p, and those at the bottom 12% La d and 11% Ba d. At the bottom, most of the charge lies between the spheres. At the k-points that were calculated, the lowest empty level with 35% or more of its charge in d orbitals lies 0.87 eV above the bottom. It has 76% in them, with most on Ni. In r²SCAN that margin is 0.37 eV. In these runs r²SCAN's own gap is 2.08 eV. The electrons' permittivity ε∞, in the RPA on r²SCAN's orbitals, is 4.5 on the finest mesh. The quasiparticles' weights Z are 0.69 at the top and 0.82 at the bottom.", "Convergence: meshes of 3 and 8 k-points, with the screening and the empty bands cut off at 100 eV, put the two edge states 2.82 eV apart. Extrapolating the mesh changes that by +0.01 eV, and extrapolating the basis by +0.21 eV. These steps are numerical, and only their sum is G₀W₀'s gap. The basis's effect was found on a coarse mesh, in the chemical cell with parallel spins, with cutoffs of up to 390 eV, and carried to these states by a fit on their orbitals. The gap's numerical error is about ±0.21 eV, mostly from the basis.", "With spin–orbit coupling and the spins along c, the gap is 3.02 eV and the lowest empty d level lies 0.88 eV above the bottom. The shifts are those of like states in self-consistent r²SCAN+U, at the edges' k-points and others near them in energy. That run has a U of 4 eV, starts from the collinear filling of the d orbitals, and tries no other."]}, "run_times": {"this_property": ["Our DFT code, r²SCAN+U single point with band energies (18 atoms, 160 k-points, bands at 1 k-point, spin-polarised): 10 s on 16 vCPUs (AMD EPYC)."]}}